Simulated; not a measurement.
{"material": "amorphous SiO₂/largely crystalline HfO₂ with an oxide layer of 50% Eu and 50% Zr", "family": "dipole layers between amorphous silica and largely crystalline hafnia", "design": {"dopant": "Zr", "codopant": "Eu", "share": 50}, "added_cations_1e14_per_cm2": {"Eu": 3.63, "Zr": 3.63}, "method": "Learned potentials made this structure. NEP89 quenched the two films, and PET-MAD relaxed them, and then, with every mass set to 25 u, melted the middle of the stack at 5000 K, held it at 3200 K for 4.5 ps, cooled it to 1400 K in 9 ps and then to 100 K, and relaxed it. r²SCAN in VASP at 420 eV (PAW, Γ point, dipole correction) then relaxed it for up to 12 steps, towards 0.12 eV/Å. Atoms tagged 0 stayed where the potentials put them, and those tagged 2 moved as one body. A threshold shift is the vacuum step of a blank, which is the same stack with a layer of HfO₂, less this stack's. The learned potential is poor for open 4f shells, so it melted Y in place of Eu, and only the DFT relaxation tells the two apart. There Eu is trivalent, with its 4f electrons held in the core, so their levels are left out of the gap. Our DFT code has no PAW file of Eu, Gd or Yb with 4f in the core, so VASP calculated these cells. The undoped ones are our DFT code's.", "check_against_measurements": "This method missed its check: for six elements, differences between mean shifts were 0.32 V off, where 0.25 was allowed and predicting no change gives 0.44. That supports a large change's direction, and not its size. The other quantities are unchecked. No measured shift was compared for Eu. No measured shift was compared for Zr.", "limits": "There is no silicon channel, gate metal or fixed charge, and the layer was put at the interface by hand. The potentials have no explicit long-range electrostatics. PET-MAD's energies favour large dipoles more than r²SCAN's do, so it probably exaggerates differences between layers. The slab's free faces can set its gap. The melt's height is fixed by an assumed volume for each oxide, which the added thickness mostly repeats.", "note": "This is one small glass. Its step scatters from glass to glass by 0.6 to 1.2 V, depending on the layer, so only the mean of many is a prediction. A state's shares are of its weight inside VASP's PAW spheres, and another division would give other shares.", "zero_of_the_shifts": "The blank only adds HfO₂ to HfO₂, which should shift nothing, yet its vacuum step lies 0.26 ± 0.05 V from that of the stack with no layer, for an unknown cause. So the zero of these shifts is unsure by about that much, and those from the blank were mostly more negative than the measured ones.", "threshold_shift_of_all_cells_V": {"mean": -0.274, "standard_error": 0.07, "cells": 127, "mean_from_the_stack_with_no_layer": -0.013}, "r2SCAN": {"vacuum_step_hafnia_less_silica_eV": -1.925, "slab_gap_eV": 4.189, "highest_filled_state_shares": {"O": 0.9, "Si": 0.01, "Hf": 0.01, "Zr": 0.01, "Eu": 0.08}, "lowest_empty_state_shares": {"O": 0.13, "Si": 0.0, "Hf": 0.32, "Zr": 0.53, "Eu": 0.02}, "threshold_shift_V": 0.307, "largest_force_left_eV_per_angstrom": 0.329, "dopants": {"Eu": {"effective_coordination_number": 5.45, "oxygen_bond_angstrom": 2.317, "share_of_its_oxygens_on_Si": 0.45, "share_of_its_oxygens_on_Hf": 0.5}, "Zr": {"effective_coordination_number": 5.22, "oxygen_bond_angstrom": 2.084, "share_of_its_oxygens_on_Si": 0.52, "share_of_its_oxygens_on_Hf": 0.48}}, "Si_O_Si_bridges": 41, "oxygens_on_one_Si": 14, "O_O_bonds": 0}, "structure_from_the_learned_potentials": {"cell_angstrom": [10.5, 10.5, 29.0], "elements": "O O O O Si O Si O O O O O Si O O Si Si Si O Si Si O O O Si O Si O O Si O O O Si O O O O O Si Si O O Si O O O O O Si Si O O O O O O Si Si O Si O O O Si Si O O Si O O Si O O Hf Hf O O O O O O O O O Hf Hf O Hf O Hf Hf Hf Hf O O Hf O Hf O O O O O O O O Hf Hf O Hf Hf Hf O O O Hf O O O O O O Hf O Hf O O O O O O Hf Hf O O O Hf O O O O Hf Hf O Zr O O O Eu O Zr O Eu O O O O Eu Zr O O O Eu Zr O", "tags": "1011000011011110101110010000111011011111000100010111010000001110010100101121121211222112121112222122121112122222112222212112111112122121111222121111111111111111111111", "positions_angstrom": [[4.22, 8.764, 9.705], [8.443, 6.073, 7.787], [7.621, 6.092, 12.117], [5.275, 9.631, 12.061], [9.724, 2.888, 8.268], [2.887, 0.908, 7.973], [4.263, 3.494, 6.94], [10.034, 6.24, 5.777], [0.65, 8.828, 10.185], [9.278, 1.032, 12.271], [4.219, 4.968, 6.274], [9.685, 6.615, 10.164], [3.345, 1.836, 9.314], [5.708, 6.692, 10.062], [1.159, 2.557, 13.184], [7.697, 0.242, 5.798], [1.312, 3.067, 11.622], [8.454, 5.959, 6.154], [7.487, 2.52, 11.308], [2.282, 6.061, 11.971], [6.596, 5.617, 10.91], [3.634, 6.554, 8.135], [2.22, 6.694, 5.971], [10.2, 3.156, 11.28], [1.938, 1.7, 6.886], [7.77, 4.581, 5.563], [6.352, 8.117, 6.058], [4.83, 7.526, 5.913], [7.63, 4.938, 9.868], [5.128, 9.918, 10.414], [5.572, 4.572, 11.567], [3.028, 2.708, 6.184], [8.902, 8.858, 8.942], [8.972, 5.549, 9.212], [8.655, 2.882, 7.081], [9.202, 1.809, 9.407], [1.937, 4.534, 11.598], [2.919, 6.182, 13.435], [2.199, 2.226, 10.463], [9.009, 2.05, 11.007], [7.491, 9.409, 8.441], [9.236, 10.458, 5.354], [0.541, 7.594, 7.872], [4.089, 1.558, 14.712], [6.641, 9.567, 5.325], [3.904, 3.24, 8.533], [10.012, 4.357, 8.903], [6.611, 9.877, 9.745], [6.643, 8.289, 7.64], [4.185, 7.126, 9.611], [8.172, 5.589, 13.59], [4.123, 10.475, 14.317], [7.672, 0.173, 7.432], [5.224, 1.862, 15.883], [0.144, 10.117, 7.639], [0.609, 8.67, 5.47], [5.844, 3.1, 6.77], [0.024, 8.908, 8.72], [0.727, 7.261, 6.271], [7.322, 1.73, 5.246], [10.345, 7.729, 11.155], [4.54, 2.438, 13.447], [3.176, 6.605, 10.738], [1.306, 0.767, 5.714], [0.179, 10.134, 6.009], [5.339, 9.546, 13.708], [0.671, 2.4, 7.687], [9.319, 8.483, 12.088], [3.73, 6.478, 6.538], [7.495, 7.1, 5.512], [4.442, 0.892, 10.113], [7.357, 3.101, 6.152], [0.155, 3.932, 17.957], [2.629, 1.875, 19.907], [7.522, 7.131, 23.326], [1.392, 3.703, 19.601], [2.595, 5.745, 16.542], [8.67, 1.881, 23.754], [2.803, 3.43, 17.872], [8.996, 3.632, 21.941], [8.295, 3.314, 18.974], [7.561, 2.483, 14.241], [3.42, 5.377, 23.752], [1.022, 3.628, 21.748], [0.983, 8.88, 23.707], [1.375, 0.083, 19.503], [9.464, 2.003, 17.941], [8.671, 8.879, 23.754], [6.507, 3.767, 19.711], [6.271, 3.633, 21.741], [6.305, 7.165, 19.573], [3.972, 1.798, 18.371], [6.635, 3.649, 15.893], [7.522, 3.631, 23.328], [3.426, 8.884, 23.75], [6.23, 8.882, 23.695], [4.862, 8.883, 22.221], [1.782, 8.961, 15.552], [10.114, 8.881, 22.232], [3.425, 1.881, 23.75], [5.153, 8.874, 20.125], [3.742, 3.631, 21.933], [2.506, 0.532, 17.762], [6.734, 10.186, 14.298], [10.318, 9.01, 20.052], [3.746, 7.132, 21.941], [2.414, 5.538, 19.363], [4.861, 1.883, 22.221], [7.525, 0.13, 23.327], [0.981, 1.882, 23.709], [10.113, 1.882, 22.233], [2.275, 3.63, 23.331], [6.398, 10.408, 19.703], [8.045, 0.377, 18.509], [8.994, 7.134, 21.936], [6.225, 5.382, 23.698], [2.275, 7.131, 23.332], [6.272, 7.13, 21.739], [1.024, 7.134, 21.747], [5.084, 5.342, 19.982], [3.745, 0.134, 21.934], [7.637, 8.779, 19.835], [7.976, 9.184, 16.442], [2.28, 0.13, 23.332], [2.302, 8.809, 19.486], [1.227, 7.189, 19.651], [0.002, 10.489, 17.777], [0.027, 1.89, 19.793], [5.41, 1.836, 20.034], [0.978, 5.385, 23.699], [10.11, 0.245, 14.689], [8.668, 5.384, 23.75], [4.859, 5.38, 22.223], [9.042, 5.4, 18.463], [6.229, 1.884, 23.694], [5.418, 0.213, 17.921], [5.136, 7.036, 17.895], [4.08, 5.277, 17.887], [10.316, 7.132, 18.188], [8.998, 0.131, 21.941], [1.024, 0.13, 21.752], [6.273, 0.13, 21.741], [9.016, 8.87, 18.358], [10.109, 5.384, 22.227], [0.942, 6.976, 12.057], [1.231, 0.223, 16.0], [9.357, 4.484, 13.745], [5.191, 8.123, 14.517], [5.208, 5.15, 16.125], [3.154, 7.331, 15.135], [7.599, 5.521, 19.883], [9.702, 2.258, 13.886], [7.943, 4.892, 16.742], [8.778, 9.195, 13.932], [7.782, 2.071, 16.713], [2.633, 1.84, 15.387], [10.465, 2.297, 16.049], [8.315, 6.959, 14.488], [1.578, 3.803, 16.069], [6.835, 0.369, 16.446], [10.414, 5.302, 20.13], [5.396, 3.51, 18.037], [7.814, 7.139, 18.021], [6.719, 6.884, 16.081], [6.274, 3.143, 12.727], [6.772, 4.825, 14.142]]}, "structure_after_r2SCAN": {"cell_angstrom": [10.5, 10.5, 29.0], "elements": "O O O O Si O Si O O O O O Si O O Si Si Si O Si Si O O O Si O Si O O Si O O O Si O O O O O Si Si O O Si O O O O O Si Si O O O O O O Si Si O Si O O O Si Si O O Si O O Si O O Hf Hf O O O O O O O O O Hf Hf O Hf O Hf Hf Hf Hf O O Hf O Hf O O O O O O O O Hf Hf O Hf Hf Hf O O O Hf O O O O O O Hf O Hf O O O O O O Hf Hf O O O Hf O O O O Hf Hf O Zr O O O Eu O Zr O Eu O O O O Eu Zr O O O Eu Zr O", "tags": "1011000011011110101110010000111011011111000100010111010000001110010100101121121211222112121112222122121112122222112222212112111112122121111222121111111111111111111111", "positions_angstrom": [[4.152, 8.812, 9.589], [8.443, 6.073, 7.787], [7.601, 6.335, 11.955], [5.202, 9.644, 11.888], [9.724, 2.888, 8.268], [2.887, 0.908, 7.973], [4.263, 3.494, 6.94], [10.034, 6.24, 5.777], [0.743, 8.849, 10.138], [9.132, 0.914, 12.166], [4.219, 4.968, 6.274], [9.845, 6.58, 10.135], [3.327, 1.852, 9.28], [5.745, 6.827, 9.921], [1.259, 2.881, 13.083], [7.697, 0.242, 5.798], [1.26, 3.132, 11.457], [8.454, 5.959, 6.154], [7.399, 2.444, 11.046], [2.247, 5.96, 11.859], [6.603, 5.773, 10.794], [3.634, 6.554, 8.135], [2.22, 6.694, 5.971], [10.098, 2.998, 11.323], [1.938, 1.7, 6.886], [7.77, 4.581, 5.563], [6.352, 8.117, 6.058], [4.83, 7.526, 5.913], [7.669, 4.996, 9.862], [5.084, 9.955, 10.281], [5.572, 4.72, 11.429], [3.028, 2.708, 6.184], [8.902, 8.852, 8.962], [9.019, 5.578, 9.199], [8.655, 2.882, 7.081], [9.248, 1.732, 9.331], [1.701, 4.643, 11.105], [2.66, 5.685, 13.412], [2.153, 2.202, 10.411], [8.914, 1.902, 10.897], [7.491, 9.409, 8.441], [9.236, 10.458, 5.354], [0.541, 7.594, 7.872], [4.148, 1.652, 14.37], [6.641, 9.567, 5.325], [3.904, 3.24, 8.533], [10.012, 4.357, 8.903], [6.596, 9.903, 9.706], [6.643, 8.289, 7.64], [4.181, 7.173, 9.572], [8.245, 5.775, 13.367], [4.077, 10.541, 14.112], [7.672, 0.173, 7.432], [5.305, 2.023, 15.483], [0.144, 10.117, 7.639], [0.609, 8.67, 5.47], [5.844, 3.1, 6.77], [0.024, 8.908, 8.72], [0.727, 7.261, 6.271], [7.322, 1.73, 5.246], [10.462, 7.738, 11.096], [4.547, 2.42, 13.021], [3.322, 6.636, 10.838], [1.306, 0.767, 5.714], [0.179, 10.134, 6.009], [5.291, 9.62, 13.496], [0.671, 2.4, 7.687], [9.344, 8.479, 11.9], [3.73, 6.478, 6.538], [7.495, 7.1, 5.512], [4.445, 0.942, 10.051], [7.357, 3.101, 6.152], [0.204, 4.139, 17.54], [2.723, 2.077, 19.458], [7.671, 7.316, 22.847], [1.476, 3.891, 19.112], [2.596, 6.048, 16.304], [8.819, 2.066, 23.275], [2.886, 3.626, 17.409], [9.145, 3.818, 21.462], [8.409, 3.482, 18.612], [7.602, 2.63, 13.925], [3.569, 5.562, 23.272], [1.171, 3.813, 21.269], [1.132, 9.066, 23.227], [1.478, 0.254, 19.065], [9.56, 2.238, 17.54], [8.82, 9.064, 23.275], [6.616, 3.95, 19.258], [6.42, 3.818, 21.262], [6.435, 7.351, 19.129], [4.034, 1.995, 17.941], [6.632, 3.817, 15.617], [7.672, 3.816, 22.848], [3.575, 9.07, 23.271], [6.379, 9.068, 23.216], [5.011, 9.068, 21.742], [1.652, 9.12, 15.166], [10.263, 9.067, 21.753], [3.574, 2.067, 23.271], [5.281, 9.054, 19.671], [3.89, 3.816, 21.454], [2.622, 0.687, 17.361], [6.668, 10.285, 14.056], [10.441, 9.191, 19.604], [3.895, 7.317, 21.462], [2.516, 5.702, 18.995], [5.01, 2.068, 21.741], [7.674, 0.315, 22.848], [1.13, 2.068, 23.23], [10.262, 2.067, 21.754], [2.424, 3.815, 22.852], [6.501, 10.598, 19.255], [8.14, 0.584, 18.108], [9.144, 7.319, 21.457], [6.374, 5.567, 23.219], [2.424, 7.316, 22.852], [6.421, 7.315, 21.26], [1.173, 7.319, 21.268], [5.2, 5.507, 19.544], [3.894, 0.319, 21.455], [7.74, 8.977, 19.386], [8.129, 9.427, 16.073], [2.429, 0.316, 22.853], [2.391, 8.983, 18.996], [1.328, 7.37, 19.18], [0.1, 10.724, 17.382], [0.136, 2.083, 19.365], [5.505, 2.026, 19.589], [1.127, 5.571, 23.22], [10.179, 0.517, 14.433], [8.817, 5.569, 23.271], [5.008, 5.566, 21.744], [9.142, 5.603, 18.046], [6.378, 2.069, 23.215], [5.497, 0.396, 17.505], [5.208, 7.175, 17.514], [4.118, 5.447, 17.533], [10.394, 7.328, 17.752], [9.147, 0.316, 21.462], [1.173, 0.315, 21.272], [6.422, 0.316, 21.262], [9.116, 9.058, 17.929], [10.258, 5.57, 21.747], [1.085, 7.093, 12.068], [1.325, 0.438, 15.639], [9.426, 4.668, 13.479], [5.116, 8.164, 14.202], [5.118, 5.248, 15.728], [2.997, 7.46, 14.734], [7.694, 5.702, 19.446], [9.707, 2.456, 13.651], [7.901, 5.052, 16.467], [8.841, 9.46, 13.663], [7.873, 2.285, 16.341], [2.735, 2.021, 15.052], [10.55, 2.593, 15.632], [8.445, 7.121, 14.262], [1.75, 4.109, 15.307], [6.936, 0.57, 16.099], [10.519, 5.514, 19.678], [5.497, 3.661, 17.602], [7.908, 7.345, 17.602], [6.674, 7.015, 15.681], [6.28, 3.211, 12.453], [6.853, 4.999, 13.922]]}, "run_times": ["melt and quench of 2 cells with the learned potential PET-MAD, 64 runs (166 atoms): 3,130 to 5,239 s each on 4 vCPUs (AMD EPYC, Intel Xeon).", "r²SCAN relaxation in VASP, 128 runs (166 atoms): 823 to 12,157 s each on 16 vCPUs (AMD EPYC, Intel Xeon).", "HSE06 single point in VASP, 4 runs (166 atoms): 1,653 to 2,322 s each on 16 vCPUs (AMD EPYC, Intel Xeon)."]}